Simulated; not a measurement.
{"formula": "Tl3Al13S21", "space_group": "Cm", "property": "band gap", "method": {"name": "HSE06, without phonons or spin–orbit coupling, but for the values that name the coupling", "program": "dft", "known_error": "In our tests on 56 compounds of Tl, Pb or Bi, HSE06 without spin–orbit coupling missed the measured gap by 0.5 eV on average, and was usually too wide."}, "notes": ["HSE06's band edges were sought on its k-mesh, at points where the ground state's bands lie at or near their edges, and where its own levels pointed to a narrower gap. So a place that symmetry doesn't fix is usually taken from those bands, and is only rough.", "The change that spin–orbit coupling makes to the gap is from HSE06 made self-consistent with it.", "HSE06's band edges weren't searched for again with the coupling, so its gap with that may really be narrower.", "In our tests on 16 gaps under 4 eV, HSE06 with the coupling was 0.2 eV narrower than measured on average, and it can be 1 eV narrower in an ionic crystal.", "Coordinates of k are in the reciprocal axes of the conventional cell."], "caution": "The crystal's structure or ground state is in some doubt; see the notes after the results.", "structure": {"cell": {"a": 25.377, "b": 15.017, "c": 9.315, "beta": 103.71}, "sites": [["Tl", "2a", 0, 0, 0], ["Tl", "2a", 0.0698, 0, 0.5511], ["Tl", "2a", 0.2912, 0, 0.6268], ["Tl", "2a", 0.3605, 0, 0.2058], ["Tl", "2a", 0.6331, 0, 0.3172], ["Tl", "2a", 0.7637, 0, 0.9847], ["Al", "2a", 0.5887, 0, 0.8818], ["Al", "2a", 0.8964, 0, 0.553], ["Al", "4b", 0.0203, 0.3715, 0.5419], ["Al", "4b", 0.0319, 0.2497, 0.2268], ["Al", "4b", 0.0936, 0.2665, 0.8953], ["Al", "4b", 0.1517, 0.2537, 0.5598], ["Al", "4b", 0.1634, 0.1211, 0.2255], ["Al", "4b", 0.2124, 0.1242, 0.8816], ["Al", "4b", 0.2674, 0.3757, 0.5326], ["Al", "4b", 0.2803, 0.2497, 0.225], ["Al", "4b", 0.3423, 0.2537, 0.8914], ["Al", "4b", 0.3975, 0.2663, 0.5574], ["Al", "4b", 0.4084, 0.3732, 0.2162], ["Al", "4b", 0.4609, 0.1269, 0.8806], ["S", "2a", 0.1215, 0, 0.2773], ["S", "2a", 0.2594, 0, 0.9499], ["S", "2a", 0.5085, 0, 0.9588], ["S", "2a", 0.5653, 0, 0.629], ["S", "2a", 0.8163, 0, 0.6292], ["S", "2a", 0.8742, 0, 0.299], ["S", "4b", 0.0056, 0.3786, 0.3011], ["S", "4b", 0.0138, 0.253, 0.9684], ["S", "4b", 0.0715, 0.2529, 0.6419], ["S", "4b", 0.1246, 0.2443, 0.3051], ["S", "4b", 0.1352, 0.1339, 0.9692], ["S", "4b", 0.139, 0.3862, 0.9788], ["S", "4b", 0.188, 0.1229, 0.6369], ["S", "4b", 0.1938, 0.3813, 0.6215], ["S", "4b", 0.2496, 0.3769, 0.2881], ["S", "4b", 0.2529, 0.1219, 0.3008], ["S", "4b", 0.2628, 0.2478, 0.9685], ["S", "4b", 0.319, 0.2539, 0.6348], ["S", "4b", 0.3743, 0.2485, 0.306], ["S", "4b", 0.3785, 0.3825, 0.9732], ["S", "4b", 0.3837, 0.1231, 0.9467], ["S", "4b", 0.4423, 0.133, 0.627], ["S", "4b", 0.4473, 0.3827, 0.6376], ["S", "4b", 0.4986, 0.3782, 0.2837]], "relaxed_in": "r²SCAN", "starting_structure": "a measured one from the Crystallography Open Database"}, "values": {"band_gap_eV": 4.07, "gap_type": "indirect", "valence_top_at": "zone-boundary point k = (0.5, 0.5, −0.5)", "conduction_bottom_at": "near k = (0.15, 0, −0.34)", "least_direct_gap_eV": 4.11, "least_direct_gap_at": "zone-boundary point k = (0, 0, 0.5)", "band_gap_with_spin_orbit_eV": 3.86, "gap_type_with_spin_orbit": "indirect, but nearly direct", "least_direct_gap_with_spin_orbit_eV": 3.88}, "ground_state": {"method": "r²SCAN", "program": "dft", "energy_above_hull_meV_per_atom": 0, "band_gap_eV": 3.53, "band_gap_with_spin_orbit_eV": 3.29, "magnetic_order": "none"}, "notes_on_the_results": {"notes": ["At their nearest, the two edges' k-points lie 0.24 Å⁻¹ apart.", "The remaining notes are on the crystal's structure and ground state.", "The ground state's band edges weren't searched for again with spin–orbit coupling, so its gap with that may be too wide."]}, "run_times": {"this_property": ["HSE06 single point with band energies, 2 runs (74 atoms, 4 k-points): 64 s (bands at 2 k-points) and 72 s (bands at 5 k-points) on 32 vCPUs (AMD EPYC).", "HSE06+SOC single point with band energies (74 atoms, 4 k-points, bands at 2 k-points): 6.9 min on 32 vCPUs (AMD EPYC).", "Together these used 4.9 vCPU-hours."]}}